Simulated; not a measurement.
{"formula": "Sr2BiGaSe5", "space_group": "Cmc2_1", "property": "band gap under pressure", "method": {"name": "r²SCAN+rVV10, from cells of slightly less and more volume with the shape and atoms relaxed, at 0 K", "program": "dft", "known_error": "In our tests of r²SCAN on nine mostly stiff crystals without moments, the gap's dE/d ln V was on average 1.0 eV from the measured one and its dE/dP 7 meV per GPa, though a soft crystal's error per GPa can be many times that."}, "notes": ["The slopes leave out spin–orbit coupling, which can change them."], "caution": "Some of these results are doubtful; see the notes after them.", "values": {"gap_slope_with_pressure_meV_per_GPa": -19.8, "gap_slope_with_log_volume_eV": 0.88, "least_direct_gap_slope_with_log_volume_eV": 0.65, "hydrostatic_bulk_modulus_GPa": 44.5}, "structure": {"cell": {"a": 4.112, "b": 18.497, "c": 12.893}, "sites": [["Sr", "4a", 0, 0.1138, 0], ["Sr", "4a", 0, 0.1237, 0.3557], ["Bi", "4a", 0, 0.2059, 0.6526], ["Ga", "4a", 0, 0.4455, 0.2597], ["Se", "4a", 0, 0.0331, 0.6555], ["Se", "4a", 0, 0.2874, 0.9982], ["Se", "4a", 0, 0.3199, 0.319], ["Se", "4a", 0, 0.3537, 0.6763], ["Se", "4a", 0, 0.4941, 0.9209]], "relaxed_in": "r²SCAN+rVV10", "starting_structure": "a calculated one from the Alexandria database"}, "ground_state": {"method": "r²SCAN+rVV10", "program": "dft", "energy_above_hull_meV_per_atom": 1, "band_gap_eV": 1.3, "band_gap_with_spin_orbit_eV": 1.22, "magnetic_order": "none"}, "notes_on_the_results": {"notes": ["With 2% less and more volume (steps of 0.02 in ln V), and the shape and atoms relaxed, the pressure changes by +0.93 and −0.85 GPa, which is a bulk modulus of 44.5 GPa. Each 1% of volume changes a by 0.22%, b by 0.41% and c by 0.36%.", "The r²SCAN+rVV10 gap changes by −18 meV when squeezed and by +17 meV when stretched, so dE/d ln V is 0.88 eV and dE/dP is −19.8 meV per GPa.", "The least direct gap changes by −13 meV when squeezed and by +13 meV when stretched, so its dE/d ln V is 0.65 eV and its dE/dP is −14.7 meV per GPa.", "A slope of under 1 eV in the volume is within the method's error, so even its sign is unsure.", "The remaining notes are on the crystal's structure and ground state.", "Spin–orbit coupling narrows the gap in r²SCAN+rVV10 little, if at all. In our tests on such compounds of Pb, Bi or Po, that gap was typically 20 to 30% narrower than HSE06's, which may itself be too wide."]}, "run_times": {"this_property": ["r²SCAN+rVV10 relaxation in a fixed cell, 8 runs (18 atoms, 80 k-points): from 31 s (5 steps) to 76 s (8 steps) on 16 vCPUs (AMD EPYC), summing to 5.6 min.", "r²SCAN+rVV10 single point with band energies, 3 runs (18 atoms, 20 k-points, bands at 56 k-points): 25 to 28 s each on 16 vCPUs (AMD EPYC), summing to 78 s.", "Together these used 1.8 vCPU-hours."]}}